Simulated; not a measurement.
{"formula": "Y2FeIn3", "space_group": "P6_3/mmc", "property": "electric field gradients and quadrupole couplings", "method": {"name": "r²SCAN", "program": "dft", "known_error": "In our tests on 74 crystals, none a known magnet or with a U, 83 quadrupole couplings lay typically 10% from the measured ones, but small ones can be far off, and in four salts with nearly degenerate d orbitals Fe's Mössbauer splittings were mostly 1.6 to 3 times too large."}, "notes": ["The gradients are for atoms at rest. Vzz is the tensor's principal value of largest size. A coupling is the size of eQVzz/h, for the isotope's tabulated quadrupole moment Q (Stone, IAEA, INDC(NDS)-0833, 2021).", "Spin–orbit coupling is left out, which can move the gradients at and beside In. In our tests it moved some heavy elements' by next to nothing, and Bi's in Bi₂Se₃ by over half.", "The gradients are those of the magnetic state, whose order, uneven filling of the orbitals or slight distortion can give a site a gradient or an asymmetry that the structure's symmetry forbids. Where it makes a site's atoms differ, the largest is given. An NQR line leaves out the hyperfine field of that order, which would split it.", "The remaining notes are on the crystal's structure and ground state.", "r²SCAN puts the magnetic metals Cr, Fe and Co too low in energy beside many of their compounds, so one that has been made can seem unstable, most of all where that element is among its competing phases.", "r²SCAN can give a metal moments that are too large, or that the real one lacks, and can choose the wrong order."], "caution": "Some of these results are doubtful; see the notes after them.", "values": {"sites": {"Y": {"Vzz_1e21_V_per_m2": 3.09, "asymmetry": 0.14}, "Fe": {"Vzz_1e21_V_per_m2": -4.58, "asymmetry": 0.07}, "In": {"Vzz_1e21_V_per_m2": -12.4, "asymmetry": 0.53, "Vzz_axis": "along c", "isotope": "115In", "quadrupole_coupling_size_MHz": 231, "highest_NQR_line_MHz": 37.6}}}, "structure": {"cell": {"a": 5.933, "c": 9.068}, "sites": [["Y", "4f", "1/3", "2/3", 0.0584], ["Fe", "2a", 0, 0, 0], ["In", "6h", 0.8335, 0.667, 0.25]], "relaxed_in": "r²SCAN", "starting_structure": "a guess, made by putting other elements into a known structure and scaling its cell"}, "ground_state": {"method": "r²SCAN", "program": "dft", "energy_above_hull_meV_per_atom": 163, "magnetic_order": "antiferromagnetic"}, "notes_on_the_results": {"notes": ["By Löwdin's projections, In's p orbital along the axis of Vzz holds 1.03 electrons, and the two across it 0.75 each on average. These counts move charge from anions to cations, so they compare only between sites with like neighbours, and to about 0.03 electron. In our tests such counts followed large changes of a gradient, but not always those of about 10%.", "At Y and Fe, a coarser mesh of k-points may change the gradient by up to a quarter, or by 0.04 × 10²¹ V/m² where it is small.", "The remaining notes are on the crystal's structure and ground state.", "A non-collinear magnetic order, of which none was calculated, is likely to be lower."]}, "run_times": {"this_property": ["r²SCAN single point with electric field gradients, 2 runs (24 atoms, spin-polarised): 1.9 min (168 k-points) and 3.1 min (360 k-points) on 16 vCPUs (AMD EPYC).", "r²SCAN single point (24 atoms, 168 k-points, spin-polarised): 2.7 min on 16 vCPUs (AMD EPYC).", "Together these used 2.1 vCPU-hours."]}}